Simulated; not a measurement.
{"defect": "interstitial O", "place": "1.4 Å from the electrode's outer plane at interface 1", "stack": "amorphous Al₂O₃ between Ru(0001) electrodes", "series": ["Interstitial O, in a stack of amorphous Al₂O₃ between Ru(0001) electrodes, by its depth", "Interstitial O at the interface, for amorphous Al₂O₃ between electrodes, by the electrode", "Interstitials at interface 1, in a stack of amorphous Al₂O₃ between Ru(0001) electrodes, by the element"], "model": "The clean cell has 215 atoms and an area of 95 Å², with sides of 9.8 and 9.8 Å. It repeats the electrode and the oxide with no vacuum, so it's a shorted capacitor with two interfaces, whose outer planes of metal are 18.9 Å apart. The electrode is 5 atomic planes of hcp Ru(0001). It has r²SCAN's lattice. The oxide has its exact formula, with no further oxygen for the electrode. So thin a glass lies partly in layers along the electrodes. The learned potential PET-MAD melted the oxide and cooled it over 19 ps to its bulk's density, with springs that kept the electrode whole and the layers from mixing. r²SCAN took the lowest of 3 such stacks, tried 14 local disturbances on it (none of the last round lowered it by over 0.06 eV), and relaxed its atoms and period. It is one model, and a real interface has many structures. A barrier comes from a straight line through the oxide's inner potentials, extended towards the metal, though in a glass they can bend. ", "method": "Plane-wave PAW DFT, with waves that fade out about a cutoff of 510 eV and end at 561, a shifted 2×2×1 k-mesh and 0.2 eV of Gaussian smearing, extrapolated to none. The meta-GGA r²SCAN relaxed all the atoms. The screened hybrid HSE06, the meta-GGA LAK and the GGA PBEsol are single points on its structures. Each functional's last run had a search for lower electronic states, and a free spin unless a note says otherwise. A hybrid gives the oxide the widest gap of these, and is the least suited to the metal. The learned potential PET-MAD tried it in 14 voids of this region, and relaxed 27 more starts around the best. r²SCAN relaxed 5 of the resulting forms. Before r²SCAN's lowest form was chosen, another learned potential relaxed 64 distortions of the best so far, and r²SCAN relaxed 1 of the new forms that it gave. The lattice is the clean stack's. Every formation energy includes r²SCAN's step to a 4×4×1 mesh, which is +0.03 eV. The oxide's band edges are its bulk's in the same functional, lined up by the potential at its inner atoms. A glass's lie in the tails of its bands. The cell is neutral, so any charge on the defect comes from the electrodes, whose Fermi level sets it. Every value is for this cell's 10.5 × 10¹³ defects per cm², with no correction to a lone defect. Inside the oxide that density favours smaller charges, lowers a positive defect's levels and raises a negative one's. No value has vibrations or temperature.", "known_errors": "Against 10 measured barriers for electrons, in stacks with stoichiometric interfaces, HSE06 was 1.34 eV off on average (42% of their size), mostly too low. That failed our check, as it did no better between like cases than predicting no change. Against 8 measured barriers for electrons, in stacks with oxidised interfaces, HSE06 was 0.80 eV off on average (25% of their size), mostly too low. That failed our check, as it did no better between like cases than predicting no change. A defect's shift of the barrier had the measured sign in 9 of 9 cases in HSE06, as a median over sites, though 7 of those medians were under 0.1 eV. No formation energy or size of a shift was checked. Where this model's barriers differ from a real gate's, a defect inside the oxide can take another charge there, and its energy differs by about its charge times that. In r²SCAN, doubling the cell's area (at one k-point) lowered the formation energies of charged defects inside the oxide by 0.07 to 0.21 eV in HfO₂ (four cases, averaging 3.5% of their mean size) and by 0.4 to 0.5 eV in SiO₂ (three, 23%). It moved two in amorphous Al₂O₃ by −0.1 and +0.7 eV, the second of which had rebuilt the small cell's glass, and two at an interface by up to 0.06 eV. A harder search, from other random starts, agreed within 0.02 eV in 22 of 23 sampled cases, and lowered one O vacancy in a glass by 1.4 eV (23%). Both used only PET-MAD. Further starts from another learned potential lowered 5 of 50 cases by over 0.1 eV, by a median of 0.4 eV (19%) and up to 4.8, and the method says whether this case had those. No search annealed, so a lower form can still be missed, above all in a glass.", "notes": ["In r²SCAN the bonding also changed over 5 Å from the defect (O110–Al194), which is particular to this model, and the bands' shifts include that dipole.", "With a free spin HSE06 makes a false magnet of this electrode (0.30 μB on its average atom), so its values here have no spin."], "conventions": "A formation energy exchanges atoms with O₂ molecules. Edges and peaks count from the Fermi level, and the near atoms' places from the defect, with z rising through the oxide from interface 1 to 2. The barrier runs from the Fermi level to the oxide's conduction edge. The bands' shift fades towards a far electrode because the two are shorted. The barrier's shift follows that of the bands back to the nearer interface, and a positive one raises the electrode's effective work function. A peak is one in the density of Kohn–Sham states on the oxide's atoms near the defect, between −5 and +2.8 eV, and isn't a charge transition level. An orbital of both spins that lay wholly on those atoms would count as two states.", "formation_energy_eV": {"HSE06": -3.03, "LAK": -2.99, "r²SCAN": -3.12, "PBEsol": -2.96}, "shift_of_that_barrier_eV": {"HSE06": -0.18, "LAK": -0.19, "r²SCAN": -0.19, "PBEsol": -0.18}, "agreement_of_the_functionals": {"formation_energy": "the same sign in all, with a spread of 0.16 eV, or 5% of its mean size", "shift_of_the_barrier": "the same sign in all, with a spread of 0.01 eV, or 5% of its mean size"}, "relaxed_structure": {"r²SCAN": {"bonds_angstrom": {"O216": {"Al153": 1.71, "Ru70": 2.08, "Ru74": 2.14, "Ru73": 2.21}}, "new_bonds_between_host_atoms_angstrom": {"O110–Al126": 2.01}, "broken_bonds_angstrom": {"Ru73–Al153": 3.3, "Ru74–Al153": 3.26, "O110–Al194": 2.8}, "largest_move_of_a_host_atom_angstrom": {"within 5 Å": 0.61, "beyond": 0.54}, "near_atoms_angstrom": {"O216": [0.0, 0.0, 0.0], "Al153": [-0.78, 0.24, 1.5], "Ru70": [1.43, -0.33, -1.47], "Ru74": [-1.18, -0.94, -1.51], "Ru73": [-0.41, 1.56, -1.5], "O166": [0.36, -0.25, 2.74], "O149": [-1.46, 1.81, 1.61], "O106": [-2.13, -0.9, 1.81], "O128": [0.22, -2.78, 1.36], "Al79": [1.17, -1.8, 2.56], "Ru71": [0.72, -2.93, -1.42], "Al211": [-1.59, -2.59, 1.57], "Ru69": [2.24, 2.29, -1.46], "Ru62": [-3.12, 1.0, -1.44], "Ru57": [0.32, -1.42, -3.55], "Ru56": [1.08, 1.19, -3.53], "Ru60": [-1.59, 0.54, -3.52]}}}, "other_minima_without_the_electronic_search": {"r²SCAN": [{"eV_higher": 0.28, "bonded_to": "three Ru"}, {"eV_higher": 0.39, "bonded_to": "three Ru and one Al"}, {"eV_higher": 1.01, "bonded_to": "three Ru and one Al"}]}, "electrons": {"HSE06": {"those_edges_as_the_layer_of_defects_shifts_them_eV": {"valence": -3.02}, "peaks_that_it_adds_in_that_gap": "none found", "bader_electrons_gained_by_the_electrode": -1.03, "bader_charges": {"O216": -1.34, "Al153": 2.56, "Ru70": 0.18, "Ru74": 0.13, "Ru73": 0.17}, "their_changes_from_the_clean_stack": {"Al153": 0.31, "Ru70": 0.27, "Ru74": 0.7, "Ru73": 0.22}, "shift_of_the_oxide's_bands_eV_by_distance_from_that_interface": {"4 Å": 0.0, "7 Å": -0.16, "10 Å": -0.25, "12 Å": -0.22, "15 Å": -0.12}}, "LAK": {"those_edges_as_the_layer_of_defects_shifts_them_eV": {"valence": -2.44, "conduction": 2.04}, "peaks_that_it_adds_in_that_gap": "none found", "bader_electrons_gained_by_the_electrode": -1.06, "bader_charges": {"O216": -1.38, "Al153": 2.58, "Ru70": 0.18, "Ru74": 0.13, "Ru73": 0.17}, "their_changes_from_the_clean_stack": {"Al153": 0.32, "Ru70": 0.25, "Ru74": 0.74, "Ru73": 0.22}, "spin_on_the_near_atoms_muB": 0.02, "shift_of_the_oxide's_bands_eV_by_distance_from_that_interface": {"4 Å": -0.01, "7 Å": -0.16, "10 Å": -0.26, "12 Å": -0.22, "15 Å": -0.12}}, "r²SCAN": {"those_edges_as_the_layer_of_defects_shifts_them_eV": {"valence": -2.32}, "peaks_that_it_adds_in_that_gap": "none found", "bader_electrons_gained_by_the_electrode": -1.03, "bader_charges": {"O216": -1.34, "Al153": 2.58, "Ru70": 0.18, "Ru74": 0.13, "Ru73": 0.17}, "their_changes_from_the_clean_stack": {"Al153": 0.31, "Ru70": 0.26, "Ru74": 0.71, "Ru73": 0.22}, "spin_on_the_near_atoms_muB": 0.0, "shift_of_the_oxide's_bands_eV_by_distance_from_that_interface": {"4 Å": -0.01, "7 Å": -0.16, "10 Å": -0.26, "12 Å": -0.22, "15 Å": -0.12}}, "PBEsol": {"those_edges_as_the_layer_of_defects_shifts_them_eV": {"valence": -2.01, "conduction": 1.61}, "peaks_that_it_adds_in_that_gap": "none found", "bader_electrons_gained_by_the_electrode": -0.95, "bader_charges": {"O216": -1.28, "Al153": 2.52, "Ru70": 0.18, "Ru74": 0.12, "Ru73": 0.17}, "their_changes_from_the_clean_stack": {"Al153": 0.35, "Ru70": 0.26, "Ru74": 0.63, "Ru73": 0.21}, "spin_on_the_near_atoms_muB": 0.0, "shift_of_the_oxide's_bands_eV_by_distance_from_that_interface": {"4 Å": -0.02, "7 Å": -0.15, "10 Å": -0.24, "12 Å": -0.2, "15 Å": -0.12}}}, "run_times": ["survey of an interstitial's places with the learned potential PET-MAD (216 atoms): 112 s on 16 vCPUs (AMD EPYC).", "search of the defect's forms with the learned potential PET-MAD (216 atoms): 510 s on 16 vCPUs (AMD EPYC).", "relaxation with r²SCAN, 8 runs (215 to 216 atoms): 51 to 246 s each on 16 vCPUs (AMD EPYC, Intel Xeon).", "single point with r²SCAN, 4 runs (215 to 216 atoms): 232 to 992 s each on 16 vCPUs (AMD EPYC, Intel Xeon).", "relaxations with a learned potential, and not DFT (216 atoms): 10 s on one shared H100.", "single point with HSE06, 2 runs (215 to 216 atoms): 44 to 897 s each on one H200.", "single point with HSE06 (215 atoms): 46 s on one H100.", "single point with LAK, 2 runs (215 to 216 atoms): 1,353 to 2,042 s each on 16 vCPUs (AMD EPYC).", "single point with PBEsol, 2 runs (215 to 216 atoms): 260 to 607 s each on 16 vCPUs (AMD EPYC)."]}